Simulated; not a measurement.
{"formula": "CsFeH3CP2O10", "space_group": "P2_1/c", "property": "altermagnetism and spin splitting", "method": {"name": "r²SCAN+U+rVV10 (U = 2.5 eV on Fe)", "program": "dft", "known_error": "Its classing of a given order agreed with a second analysis for all 137 antiferromagnets in our tests, so it is as sure as the calculated order and structure."}, "notes": ["The remaining notes are on the crystal's structure and ground state.", "In our tests on oxides, the gap in r²SCAN with a U missed measured ones by 0.5 eV on average, and was about as often too wide as too narrow.", "r²SCAN+U+rVV10 can choose the wrong magnetic order, or give one to a crystal that really has none."], "structure": {"cell": {"a": 7.948, "b": 10.256, "c": 12.721, "beta": 117.86}, "sites": [["Cs", "4e", 0.1216, 0.1831, 0.1606], ["Fe", "4e", 0.4503, 0.7355, 0.9972], ["H", "4e", 0.0794, 0.7128, 0.1381], ["H", "4e", 0.1509, -0.0053, 0.6077], ["H", "4e", 0.477, 0.022, 0.706], ["C", "4e", 0.3911, 0.0095, 0.9705], ["P", "4e", 0.2066, 0.0219, 0.4551], ["P", "4e", 0.3618, 0.695, 0.7187], ["O", "4e", 0.0043, 0.0704, 0.3761], ["O", "4e", 0.1399, 0.6986, 0.6469], ["O", "4e", 0.222, 0.6227, 0.9317], ["O", "4e", 0.252, 0.0386, 0.5908], ["O", "4e", 0.2927, 0.5914, 0.4549], ["O", "4e", 0.3305, 0.1235, 0.9431], ["O", "4e", 0.3526, 0.1034, 0.4398], ["O", "4e", 0.3978, 0.5435, 0.7264], ["O", "4e", 0.441, 0.7449, 0.341], ["O", "4e", 0.4557, 0.7388, 0.1533]], "relaxed_in": "r²SCAN+U+rVV10 (U = 2.5 eV on Fe)", "starting_structure": "a measured one from the Crystallography Open Database"}, "values": {"is_altermagnet": false, "largest_spin_moment_within_a_sphere_μB": 4.01, "best_other_order_less_best_altermagnet_meV_per_magnetic_atom": -12}, "ground_state": {"method": "r²SCAN+U+rVV10", "program": "dft", "energy_above_hull_meV_per_atom": 13, "magnetic_order": "antiferromagnetic"}, "notes_on_the_results": {"notes": ["In the calculated order, spins are opposed in all of the Fe–Fe pairs at 4.89 Å and in all at 5.48 Å. The real crystal's pattern can be another.", "It isn't an altermagnet, since an inversion takes one spin's atoms to the other's, which makes the two spins' bands the same at every k-point. Of the orders that were searched, the best altermagnet lies 12 meV per Fe higher. That compares the best order of each sort on the structure and k-points of the search's rougher runs, and so leaves out what each gains by relaxing."]}}